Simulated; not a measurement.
{"formula": "Ba4Bi2O", "space_group": "I4mm", "property": "large polarons", "method": {"name": "r²SCAN+rVV10, by Fröhlich's model and Feynman's solution of it, from the band masses, the Born charges and the vibrations at Γ, with the response to a field in r²SCAN", "program": "dft", "known_error": "In our tests on six simple semiconductors and halides, the electrons' coupling lay within 20% of the value that follows from measurements in five (listed by Devreese, arXiv:cond-mat/0004497) and was half of it in CuCl (whose measured phonon we took from memory), and holes, edges of d or f bands and compounds of Pb, Bi or Po weren't tested."}, "notes": ["Spin–orbit coupling is left out. Where the edge is made of the p, d or f levels of Bi, it can change a mass severalfold, and the other values change with the mass.", "Masses are in electron masses, at the polar phonons' energy from each band edge, and α is the Fröhlich coupling. The model leaves out short-range forces, which can trap a carrier whatever its α.", "Here k is in the reciprocal vectors of the cell that is given.", "The remaining notes are on the crystal's structure and ground state.", "The ground state's two gaps alone don't show whether spin–orbit coupling has inverted the bands.", "Without spin–orbit coupling, the gap in r²SCAN+rVV10 of a compound of Pb, Bi or Po can be far wider than the real one, as it is in PbTe and Bi₂Te₃.", "With spin–orbit coupling a gap in r²SCAN+rVV10 is usually too narrow, unless the bands are inverted, so it needn't be nearer the real one than the gap without."], "caution": "Some of these results are doubtful; see the notes after them.", "structure": {"cell": {"a": 5.26, "c": 18.766}, "sites": [["Ba", "2a", 0, 0, 0], ["Ba", "2a", 0, 0, 0.3436], ["Ba", "4b", 0, 0.5, 0.1632], ["Bi", "2a", 0, 0, 0.5276], ["Bi", "2a", 0, 0, 0.8024], ["O", "2a", 0, 0, 0.144]], "relaxed_in": "r²SCAN+rVV10", "starting_structure": "a calculated one from the Materials Project"}, "values": {"electron_frohlich_coupling": 0.909, "electron_polaron_binding_meV": 17, "electron_polaron_mass_m_e": 0.25, "hole_frohlich_coupling": 1.12, "hole_polaron_binding_meV": 22, "hole_polaron_mass_m_e": 0.4, "mean_longitudinal_polar_phonon_meV": 19}, "ground_state": {"method": "r²SCAN+rVV10", "program": "dft", "energy_above_hull_meV_per_atom": 0, "magnetic_order": "none"}, "notes_on_the_results": {"notes": ["ε∞ is 8.85 and ε₀ is 22.3, and 1/ε∞ − 1/ε₀, as a mean over directions, is 0.0680. The longitudinal polar modes that screen most lie between 10 and 30 meV.", "Electrons, at the zone-boundary point k = (0, 0, 1): the conductivity mass is 0.21, and α uses ⟨√m⟩² = 0.24. Summed over the polar modes, α is 0.91, and with a mean phonon of 19 meV the length √(ħ/2mω) is 29.1 Å. The polaron is bound by 17.4 meV, and its mass is 0.25. With the band's anisotropy, the coupling is taken to add to the polaron's mass as α = 1.06 would in a round band. By direction and band, the masses run from about 0.15 to 0.79 or more, so one mass stands for them only roughly.", "Holes, at the zone-boundary point k = (0, 0, 1): the conductivity mass is 0.31, and α uses ⟨√m⟩² = 0.36, over 2 bands. Summed over the polar modes, α is 1.12, and with a mean phonon of 19 meV the length √(ħ/2mω) is 23.6 Å. The polaron is bound by 21.5 meV, and its mass is 0.40. With the band's anisotropy, the coupling is taken to add to the polaron's mass as α = 1.47 would in a round band. By direction and band, the masses run from about 0.10 to 2.7 or more, so one mass stands for them only roughly.", "With so narrow a calculated gap, ε∞ and a light band's mass can be far off, and the polarons' values with them.", "Spin–orbit coupling more than halves the gap in r²SCAN+rVV10, so these values, which leave it out, may be far off."]}, "run_times": {"this_property": ["r²SCAN+rVV10 finite-difference Γ-point phonons with their ground state (7 atoms, 100 k-points): 3.9 min on 16 vCPUs (AMD EPYC).", "r²SCAN DFPT permittivity and Born charges with their ground state (7 atoms, 100 k-points, 1,008-point k-mesh for the field's response in a reduced basis): 9.9 min on 16 vCPUs (Intel Xeon).", "r²SCAN+rVV10 single point with band energies (7 atoms, 100 k-points, bands at 49 k-points): 34 s on 4 vCPUs (AMD EPYC).", "Together these used 3.7 vCPU-hours."]}}